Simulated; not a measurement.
{"formula": "La2Y6Mg", "space_group": "Pnnm", "property": "relaxed structure and formation energy", "method": {"name": "r²SCAN", "program": "dft", "known_error": "On alloys and other crystals with few anions or none in our tests, it missed measured formation enthalpies by 0.05 eV per atom and volumes by 1.5% on average. Its competing phases and elements may have used any of our builds. Put on one zero, their energies agreed within 0.13 meV per atom in nine of ten, but about one magnetic run in fifty ended in another state."}, "notes": ["The hull is built from a list of measured and predicted phases of these elements, in the same method. Most of those were relaxed by a learned potential and then loosely by DFT, which in a few left the potential's cell as it was.", "In our tests the cohesive energies of 22 transition metals missed by 0.4 eV per atom on average, and a compound carries its elements' errors in proportion.", "The states at the Fermi level are averaged over about 0.1 eV.", "A label such as Y1 counts that element's sites, in the structure's order.", "The formation energy is relative to double hcp La, hcp Y (ferromagnetic in r²SCAN, unlike the real metal; the moments lower that metal by about 40 meV per Y atom) and hcp Mg.", "Our list of phases has no other structure of this formula, so none was compared."], "caution": "Some of these results are doubtful; see the notes after them.", "structure": {"cell": {"a": 10.126, "b": 10.468, "c": 5.594}, "sites": [["La", "4g", 0.3038, 0.2622, 0], ["Y", "4g", 0.0223, 0.672, 0], ["Y", "4g", 0.3267, 0.9394, 0], ["Y", "4g", 0.3621, 0.6094, 0], ["Mg", "2a", 0, 0, 0]], "relaxed_in": "r²SCAN", "before_relaxation": {"source": "a calculated one from the Alexandria database", "space_group": "Pnnm", "cell": {"a": 9.994, "b": 10.444, "c": 5.588}, "sites": [["La", "4g", 0.3127, 0.2563, 0], ["Y", "4g", 0.014, 0.6755, 0], ["Y", "4g", 0.3236, 0.932, 0], ["Y", "4g", 0.3579, 0.6064, 0], ["Mg", "2a", 0, 0, 0]]}}, "values": {"formation_energy_eV_per_atom": 0.063, "energy_above_hull_meV_per_atom": 94, "cohesive_energy_eV_per_atom": 3.75, "band_gap_eV": 0.0, "states_at_fermi_level_per_eV_per_atom": 1.03, "unenhanced_sommerfeld_coefficient_mJ_per_K2_per_mol_of_atoms": 2.44, "density_g_per_cm3": 4.68, "volume_Å3_per_atom": 32.94, "magnetic_order": "antiferromagnetic", "kind_of_order_is_decided_in_this_method": false, "net_moment_μB_per_formula_unit": 0.0, "dimensions_of_bonding": 3, "is_polar": false, "nearest_neighbours_Å": {"Y–Mg": 3.33, "La–Y": 3.37}, "neighbours": {"La": "10 Y at 3.37 to 3.68 Å", "Y1": "3 La (1 at 3.37 and 2 at 3.44 Å), 1 Mg at 3.44 Å and 8 Y at 3.50 to 4.01 Å", "Y2": "1 Mg at 3.37 Å, 3 La (1 at 3.39 and 2 at 3.61 Å) and 8 Y at 3.47 to 4.01 Å", "Y3": "2 Mg at 3.33 Å, 7 Y at 3.47 to 3.96 Å and 4 La (2 at 3.63, 1 at 3.64 and 1 at 3.68 Å)", "Mg": "8 Y (4 at 3.33, 2 at 3.37 and 2 at 3.44 Å) [cube]"}, "lowest_mixture_of_other_formulas": [{"formula": "Y", "share_of_atoms": 0.667}, {"formula": "La4Mg", "space_group": "I4/mmm", "share_of_atoms": 0.185, "formation_energy_eV_per_atom": -0.065, "structure_is_from": "the Materials Project"}, {"formula": "LaMg", "space_group": "Pm-3m", "share_of_atoms": 0.148, "formation_energy_eV_per_atom": -0.125, "structure_is_from": "the Materials Project"}], "energy_above_that_mixture_meV_per_atom": 94}, "notes_on_the_results": {"notes": ["DFT reaches this structure both by itself and after a learned potential has taken the relaxation's first steps. No distortion of lower symmetry was looked for, except any that an order of spins or orbitals brings, so the crystal may be unstable against one.", "The magnetic order is undecided, since the lowest states are too close to rank with confidence. DFT often gives a metal weak moments that the real one lacks, so this one's may not be real.", "In its magnetic order, a distortion strains the crystal by up to 1.2% and shifts atoms by up to 0.07 Å, which is averaged out in the structure that is given."]}, "run_times": {"relaxation_and_ground_state": ["The learned potential PET-MAD, first guess at the structure, which DFT may not use (18 atoms): 11 s on 4 vCPUs (AMD EPYC).", "r²SCAN single point, 2 runs (18 atoms, spin-polarised): 94 s (16 k-points) and 2.3 min (24 k-points) on 4 vCPUs (Intel Xeon).", "r²SCAN single point, 17 runs: from 8 s (18 atoms, 90 k-points, light settings) to 13 min (36 atoms, 48 k-points, spin-polarised, light settings) on 16 vCPUs (Intel Xeon), summing to 57 min.", "r²SCAN relaxation, 3 runs (spin-polarised): from 84 s (18 atoms, 24 k-points, 5 steps) to 4.1 min (36 atoms, 32 k-points, 7 steps) on 16 vCPUs, summing to 9.4 min.", "r²SCAN single point with band energies (36 atoms, 80 k-points, bands at 64 k-points, spin-polarised): 7.9 min on 16 vCPUs (Intel Xeon).", "Together these used 20 vCPU-hours."]}}